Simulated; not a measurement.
{"formula": "Cd2V2O7", "space_group": "P-1", "property": "effective masses", "method": {"name": "r²SCAN without spin–orbit coupling or phonons, as the bare bands' conductivity masses, averaged over each edge's carriers at 300 K", "program": "The DFT code and BoltzTraP2 26.3.1"}, "notes": ["A carrier's mass is the harmonic mean over directions.", "The distance to the next band is the least at one k-point, among the states within 0.1 eV of the edge.", "Coordinates of k are in the reciprocal axes of the conventional cell.", "The remaining notes are on the crystal's structure and ground state.", "A real form can lie above another if it is made at high pressure or temperature. DFT can also misrank two forms, as r²SCAN puts rutile above anatase, and hcp Co above bcc.", "In our tests on thirteen oxides of pentavalent V, the gap in r²SCAN was from 13% narrower than the measured one to 30% wider, and more often wider."], "caution": "Some of these results are doubtful; see the notes after them.", "values": {"electron_mass_mₑ": 12, "electron_masses_by_direction_mₑ": {"at 16° from [1−10]": 8.8, "at 12° from [110]": 12, "at 11° from the normal to the ab plane": 21}, "electron_density_of_states_mass_mₑ": 12, "effective_density_of_conduction_states_at_300_K_per_cm3": 1e+21, "conduction_bottom_at": "near k = (0.31, −0.38, 0.02)", "distance_to_the_next_conduction_band_eV": 0.01, "hole_mass_mₑ": 6.0, "hole_masses_by_direction_mₑ": {"at 16° from the normal to the ac plane": 4.3, "at 12° from the normal to the ab plane": 5.6, "at 14° from a": 10}, "hole_density_of_states_mass_mₑ": 9.5, "effective_density_of_valence_states_at_300_K_per_cm3": 7.4e+20, "valence_top_at": "zone-boundary point k = (0, 0.5, 0.5)", "distance_to_the_next_valence_band_eV": 0.01}, "structure": {"cell": {"a": 6.591, "b": 6.902, "c": 7.009, "alpha": 83.19, "beta": 63.95, "gamma": 79.79}, "sites": [["Cd", "2i", 0.2421, 0.339, 0.3367], ["Cd", "2i", 0.2508, 0.968, 0.7436], ["V", "2i", 0.228, 0.4554, 0.8439], ["V", "2i", 0.2903, 0.8356, 0.2418], ["O", "2i", 0.0505, 0.4145, 0.1319], ["O", "2i", 0.1383, 0.9562, 0.1095], ["O", "2i", 0.1396, 0.6681, 0.4181], ["O", "2i", 0.2711, 0.2945, 0.666], ["O", "2i", 0.3447, 0.006, 0.3755], ["O", "2i", 0.3812, 0.6451, 0.7455], ["O", "2i", 0.4577, 0.29, 0.9342]], "relaxed_in": "r²SCAN", "starting_structure": "a measured one from the Crystallography Open Database"}, "ground_state": {"method": "r²SCAN", "program": "dft", "energy_above_hull_meV_per_atom": 6, "magnetic_order": "none"}, "notes_on_the_results": {"notes": ["HSE06 puts the conduction bottom near k = (0.31, −0.32, 0.05), so the electrons' masses may differ from these.", "HSE06 puts the valence top near k = (0.31, −0.32, 0.05), so the holes' masses may differ from these.", "The remaining notes are on the crystal's structure and ground state.", "The crystal lies 6 meV per atom above another structure of this formula, one from the Materials Project in space group C2/m."], "on_the_method": {"known_error": "We have no test on bands as narrow as its electrons' and holes', whose masses depend strongly on the functional, and whose real carriers often hop as small polarons."}}, "run_times": {"this_property": ["r²SCAN single point with band energies, 5 runs (22 atoms, 36 k-points): from 9 s (bands at 28 k-points) to 40 s (bands at 320 k-points) on 16 vCPUs (AMD EPYC), summing to 2.0 min.", "r²SCAN single point with band energies (22 atoms, 36 k-points, bands at 1 k-point): 16 s on 4 vCPUs (AMD EPYC).", "BoltzTraP2, band interpolation and Boltzmann transport (22 atoms, 11 bands, 389 irreducible k-points): 9 s on 4 vCPUs (AMD EPYC).", "Together these used 33 vCPU-minutes."]}}